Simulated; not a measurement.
{"formula": "NaRuF5", "space_group": "C2/c", "property": "magnetic ground state among collinear orders", "method": {"name": "r²SCAN", "program": "dft", "known_error": "On insulators without a U in our tests, it told rightly whether a magnet has a net moment or is an antiferromagnet in 124 of 135, missed measured ordered moments by 0.4 μB on average, and gave an order to 9 of 22 that really have none. Its competing phases and elements may have used any of our builds. Put on one zero, their energies agreed within 0.13 meV per atom in nine of ten, but about one magnetic run in fifty ended in another state."}, "notes": ["The moments are spins alone, and a site's is that within a sphere whose radius is about 0.4 of its atom's shortest bond. That holds only a third to three quarters of a 4d or 5d ion's spin.", "A label such as F2 counts that element's sites, in the structure's order."], "caution": "Some of these results are doubtful; see the notes after them.", "structure": {"cell": {"a": 9.07, "b": 6.608, "c": 7.535, "beta": 114.58}, "sites": [["Na", "4e", 0, 0.469, 0.25], ["Ru", "4a", 0, 0, 0], ["F", "4e", 0, 0.0928, 0.25], ["F", "8f", 0.0182, 0.2886, 0.9693], ["F", "8f", 0.2245, 0.0252, 0.6189]], "relaxed_in": "r²SCAN", "starting_structure": "a calculated one from the Alexandria database"}, "values": {"magnetic_order": "antiferromagnetic", "kind_of_order_is_decided_in_this_method": true, "net_moment_μB_per_formula_unit": 0.0, "site_moments_μB": {"Ru": [1.13, -1.13], "F2": [0.04, -0.04], "F3": [0.14, -0.14]}, "list_of_orders": [{"order": "spins opposed in all of the Ru–Ru pairs at 3.77 Å, half at 5.61 Å and all at 6.60 Å", "energy_meV_per_magnetic_atom": -19.2}, {"order": "the ground state's order (spins opposed in all of the Ru–Ru pairs at 3.77 Å, half at 5.61 Å and none at 6.60 Å)", "energy_meV_per_magnetic_atom": -19.2}, {"order": "spins opposed in half of the Ru–Ru pairs at 3.77 Å, 3/4 at 5.61 Å and none at 6.60 Å", "energy_meV_per_magnetic_atom": -10.4}, {"order": "spins opposed in half of the Ru–Ru pairs at 3.77 Å, 1/4 at 5.61 Å and none at 6.60 Å", "energy_meV_per_magnetic_atom": -9.9}, {"order": "parallel spins", "energy_meV_per_magnetic_atom": 0}]}, "ground_state": {"method": "r²SCAN", "program": "dft", "energy_above_hull_meV_per_atom": 5}, "notes_on_the_results": {"notes": ["By their coarse meshes of k-points, the list's energies can be several meV off.", "Spins are opposed in all of the Ru–Ru pairs at 3.77 Å. The spins form alternating (001) layers, 3.4 Å apart. The pairs that F bridges at over 140° are Ru–F–Ru at 3.77 Å (144°), all opposed.", "This is the lowest state found from nine collinear starts. The list's distances and energies, per Ru, are from rougher runs with fewer k-points, on the structure relaxed from parallel spins. With the two compared states relaxed and with the full k-points, this state lies 19.4 meV per Ru below parallel spins. The list leaves out further states, from −0.8 up.", "Without a U, the gap in r²SCAN of a compound with moments on an open d shell can be several times too narrow.", "The ground state leaves out spin–orbit coupling, which is strong on Ru, and can change or remove the moments, and with them the order and any gap."]}}